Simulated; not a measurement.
{"formula": "MnGaF5", "space_group": "Immm", "property": "electric field gradients and quadrupole couplings", "method": {"name": "r²SCAN+U (U = 1.7 eV on Mn)", "program": "dft", "known_error": "In our tests on 74 crystals, none a known magnet or with a U, 83 quadrupole couplings lay typically 10% from the measured ones, but small ones can be far off, and in four salts with nearly degenerate d orbitals Fe's Mössbauer splittings were mostly 1.6 to 3 times too large."}, "notes": ["The gradients are for atoms at rest. Vzz is the tensor's principal value of largest size. A coupling is the size of eQVzz/h, for the isotope's tabulated quadrupole moment Q (Stone, IAEA, INDC(NDS)-0833, 2021). A site's number counts its element's sites in the structure's order.", "The gradients are those of the magnetic state, whose order, uneven filling of the orbitals or slight distortion can give a site a gradient or an asymmetry that the structure's symmetry forbids. Where it makes a site's atoms differ, the largest is given. An NQR line leaves out the hyperfine field of that order, which would split it.", "The remaining notes are on the crystal's structure and ground state.", "In our tests on five chlorides and bromides, the gap in r²SCAN with a U was up to 1.5 eV too narrow. We have tested no fluoride, whose gap may be several eV too narrow.", "r²SCAN+U can choose the wrong magnetic order, or give one to a crystal that really has none."], "caution": "Some of these results are doubtful; see the notes after them.", "values": {"sites": {"Mn": {"Vzz_1e21_V_per_m2": -6.98, "asymmetry": 0.91, "isotope": "55Mn", "quadrupole_coupling_size_MHz": 55.7, "highest_NQR_line_MHz": 14.9}, "Ga": {"Vzz_1e21_V_per_m2": -2.21, "asymmetry": 0.86, "Vzz_axis": "along c (towards a neighbouring F)", "isotope": "69Ga", "quadrupole_coupling_size_MHz": 9.14, "highest_NQR_line_MHz": 5.11}, "F1": {"Vzz_1e21_V_per_m2": 14.6, "asymmetry": 0.2}, "F2": {"Vzz_1e21_V_per_m2": -8.41, "asymmetry": 0.79}, "F3": {"Vzz_1e21_V_per_m2": 13.2, "asymmetry": 0.04}}}, "structure": {"cell": {"a": 3.737, "b": 6.342, "c": 7.746}, "sites": [["Mn", "2a", 0, 0, 0], ["Ga", "2c", 0.5, 0.5, 0], ["F", "2d", 0.5, 0, 0.5], ["F", "4h", 0, 0.2992, 0.5], ["F", "4i", 0, 0, 0.2593]], "relaxed_in": "r²SCAN+U (U = 1.7 eV on Mn)", "starting_structure": "a guess, made by putting other elements into a known structure and scaling its cell"}, "ground_state": {"method": "r²SCAN+U", "program": "dft", "energy_above_hull_meV_per_atom": 22, "magnetic_order": "antiferromagnetic"}, "notes_on_the_results": {"notes": ["By Löwdin's projections, Ga's p orbital along the axis of Vzz holds 0.36 electrons, and the two across it 0.37 each on average. These counts move charge from anions to cations, so they compare only between sites with like neighbours, and to about 0.03 electron. In our tests an imbalance of under 0.2 electron followed the gradient poorly.", "Where the asymmetry is near 1, Vzz's sign and axis say little.", "The remaining notes are on the crystal's structure and ground state.", "Another structure of this formula, one from Alexandria in space group C2/c, lies 12 meV per atom below the crystal."]}, "run_times": {"this_property": ["r²SCAN+U single point with electric field gradients (14 atoms, 250 k-points, spin-polarised): 13 s on 16 vCPUs (AMD EPYC).", "r²SCAN+U single point (14 atoms, 250 k-points, spin-polarised): 17 s on 16 vCPUs (AMD EPYC).", "Together these used 8.0 vCPU-minutes."]}}